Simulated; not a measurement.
{"fragment": "H", "formula": "H", "covered_by": "(Cp)*, 4 in the cell, or 2.5 a nm²", "abbreviations": {"Cp": "cyclopentadienyl, C5H5"}, "face": "Rh(111)", "about": "Part of a network of reactions for the thermal atomic layer deposition of Rh on itself. The slab was cut from the crystal at rev-vdW-DF2's lattice (a = 3.811 Å), and is 6.6 Å thick, with its lowest 50% of atoms held. In rev-vdW-DF2's tests of this slab with Cl, CO and an adatom, a finer k-mesh than the energies' moved an energy of adsorption by up to 0.01 eV (0.6%), a wider cell (where the site was the same) by 0.04 eV (2.1%), and more held layers by 0.06 eV (3.0%), where the percentages are of those energies' mean size. The clean slab has no moment in rev-vdW-DF2, but r²SCAN+rVV10 has a magnetic state that is 3 meV an atom lower, which isn't used.", "method": "Plane-wave PAW DFT in our DFT code. rev-vdW-DF2 made the structures and vibrations, from starts that learned potentials proposed, and r²SCAN+rVV10, optB88-vdW and RPBE are single points on those structures. optB88-vdW is close kin to rev-vdW-DF2, so their agreement shows little. RPBE has no dispersion, so it binds large fragments too weakly, to the slab and to each other. A star marks what is adsorbed. Energies are electronic, with no zero-point energy unless they say so. PET-MAD ran with D3 dispersion. The slab is Rh100, with its lowest 50 atoms held, in a cell of 1.57 nm² by 22.5 Å, with a dipole correction. Its k-mesh is 2×2 shifted for structures and 3×3 for energies, which are extrapolated from a Gaussian smearing of 0.2 eV. Each energy had a search for lower electronic states. rev-vdW-DF2's also tested for a magnet, and the other methods have spin only where it found one. In a bond or a structure the slab's atoms are marked (s) and the layer's (l), and z is from the slab's highest atom under the layer alone. Atoms count as bonded within 1.22 times the sum of their covalent radii plus 0.1 Å, and hollows of different stacking aren't told apart. Wavenumbers are with the slab held still, so by the reduced mass the stretch of a bond to one of its atoms is too low, by up to about half where that atom is much the lighter. The layer is held still too, so the stretch of a heavy atom's bond to one of its light atoms can be several times too low. The layer's copies are spectators, and whatever the equation names is added to them. Every structure has that same count, which stay whole on the slab but are arranged anew, and its energy is taken against the layer alone, as its own search arranged it, which needn't be the lowest way. What is added can squeeze the spectators into the rest of a small cell, which can cost more than on a wide face at this coverage. Only a metal atom that is added, bare or in a complex, may bond to spectators, and not if one of its ligands is their like. Any other bond to one counts as another species, and so as another step. Whether such a layer would form, or last at a process's temperature, isn't tested here.", "the_layer_alone_in_rev-vdW-DF2": {"copies_by_their_bonds": {"C to 1 Rh (×5)": 4}}, "known_errors": ["Against 9 binding energies of H, O and small molecules on Ru, Rh and Ir, derived from measurements, the mean absolute error was 0.33 eV (29% of the mean size) in rev-vdW-DF2, 0.49 (43%) in r²SCAN+rVV10, 0.33 (29%) in optB88-vdW and 0.29 (25%) in RPBE. In rev-vdW-DF2, all of them were too strong. RPBE's error is mostly that of NH₃ and two alkanes, which it binds too weakly or not at all. In rev-vdW-DF2, 7 differences between them of over 0.2 eV (0.61 on average) were 25% off, and 100% had the right sign. So rev-vdW-DF2 missed our pass mark (0.2 eV and 25%, with differences under 50% off and 85% right in sign). Trends between faces are barely tested. No measured case had a halogen, a precursor or a large ligand, or was on Mo or a compound.", "That check is of clean faces. Among spectators only two values were checked, water's binding among O on Ru and CO's barrier to burning among O on Rh (with 0.44 of a layer, against the measured 0.5), and the mean absolute error was 0.18 eV (20% of the mean size) in rev-vdW-DF2, 0.33 (37%) in r²SCAN+rVV10, 0.18 (21%) in optB88-vdW and 0.27 (30%) in RPBE. These are too few for a pass.", "A lower arrangement may exist. A fragment that is no step's reactant has seldom had such a start.", "Of 161 random states and tops on covered faces, a search twice as long from another seed found one lower by over 0.1 eV for 29 (18%), by 1.12 eV at most, and only a higher one for 25. It found one for 1 of the 2 that had none.", "In 14 random cases with no spin in the narrower cells, VASP's r²SCAN+rVV10 gave the saddles' heights over their two ends within 0.008 eV of this program's on average (1.0% of their mean size), and 0.04 eV at worst."], "search": "The learned potential PET-MAD relaxed 56 starts, and then 32 changes to the lowest. Another learned potential relaxed the lowest again. DFT relaxed 4 of the proposed structures.", "reaction": "0.5 H2(g) → H*", "its_energy_eV": {"covered": {"rev-vdW-DF2": -0.45, "r²SCAN+rVV10": -0.57, "optB88-vdW": -0.39, "RPBE": -0.27, "range": "0.30 eV, 71% of their mean size (0.18 eV without RPBE)", "signs": "agree"}, "clean": {"rev-vdW-DF2": -0.52, "r²SCAN+rVV10": -0.64, "optB88-vdW": -0.46, "RPBE": -0.37}}, "rise_from_the_clean_face_eV": {"rev-vdW-DF2": 0.07, "r²SCAN+rVV10": 0.07, "optB88-vdW": 0.07, "RPBE": 0.11, "range": "0.04 eV, of values near zero (0.00 eV without RPBE)", "signs": "agree"}, "in_rev-vdW-DF2": {"bonded": "H to 3 Rh", "bonded_on_the_clean_face": "H to 3 Rh", "bonds_to_the_slab_Å": {"H1–Rh(s)": [1.83, 1.85, 1.86]}, "bader_charge_e": -0.19, "work_function_eV": {"the_layer_alone": 3.81, "with_it": 3.82}, "wavenumbers_cm-1": "735 845 1111", "to_the_nearest_spectators_Å": ["H1–H(l) 2.48", "H1–H(l) 2.49", "H1–H(l) 3.19"], "structure_Å": "H1 0.00 0.00 0.77; Rh(s) -0.01 -1.58 -0.20; Rh(s) -1.36 0.76 -0.19; Rh(s) 1.40 0.80 -0.18; H(l) -0.55 1.81 2.37; H(l) 1.64 -0.86 2.43; H(l) -2.35 -1.35 2.46"}, "notes": ["Some of the clean face's values are from a cell of another width."], "run_times": ["a search for a fragment's layers with the learned potential PET-MAD (160 atoms): 1,438 s on 16 vCPUs (AMD EPYC).", "anneals by molecular dynamics, and relaxations with a learned potential, and not DFT (140 atoms): 98 s on one shared H100.", "relaxations with a learned potential, and not DFT, 2 runs (140 to 141 atoms): 1 s each on one shared H100.", "rev-vdW-DF2 relaxation of a slab in our DFT code, 9 runs (140 to 141 atoms): 115 to 287 s each on 16 vCPUs (AMD EPYC, Intel Xeon).", "rev-vdW-DF2 single point on a slab in our DFT code, with a search for lower electronic states, 4 runs (140 to 141 atoms): 56 to 1,539 s each on 16 vCPUs (AMD EPYC, Intel Xeon).", "a search for a fragment's poses with the learned potential PET-MAD (101 atoms): 57 s on 16 vCPUs (AMD EPYC).", "a search for a fragment's poses among spectators with the learned potential PET-MAD (141 atoms): 329 s on 16 vCPUs (AMD EPYC).", "r²SCAN+rVV10 single point on a slab in our DFT code, with a search for lower electronic states, 2 runs (140 to 141 atoms): 274 to 452 s each on 16 vCPUs (AMD EPYC, Intel Xeon).", "optB88-vdW single point on a slab in our DFT code, with a search for lower electronic states, 2 runs (140 to 141 atoms): 133 to 338 s each on 16 vCPUs (AMD EPYC, Intel Xeon).", "RPBE single point on a slab in our DFT code, with a search for lower electronic states, 2 runs (140 to 141 atoms): 95 to 298 s each on 16 vCPUs (AMD EPYC, Intel Xeon).", "rev-vdW-DF2 force constants of an adsorbate by finite differences in our DFT code (141 atoms): 247 s on 16 vCPUs (AMD EPYC)."]}